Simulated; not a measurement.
{"formula": "Ca2Au2Sn", "space_group": "C2/c", "property": "Mössbauer parameters", "of": {"nucleus": "119Sn"}, "method": {"name": "r²SCAN", "program": "dft", "known_error": "In our tests its isomer shifts missed 27 measured ones by 0.12 mm/s on average, and its splittings were typically a quarter off, and too large for tin(II)."}, "notes": ["The parameters are for atoms at rest. Velocities are for the γ ray of 23.87 keV. The splitting has the sign of eQVzz, for the excited level's tabulated quadrupole moment Q of −132 mb (Stone, IAEA, INDC(NDS)-0833, 2021).", "The isomer shift is against CaSnO₃ or SnO₂, from the density at the nucleus by a straight line that is fitted to the measured shifts of 27 sites. How well it ranks similar crystals hasn't been tested.", "Spin–orbit coupling is left out, which can move the gradients at and beside Au and Sn. In our tests it moved some heavy elements' by next to nothing, and Bi's in Bi₂Se₃ by over half."], "structure": {"cell": {"a": 10.413, "b": 5.787, "c": 8.358, "beta": 105.79}, "sites": [["Ca", "8f", 0.1528, 0.1458, 0.1509], ["Au", "8f", 0.1352, 0.3696, 0.4905], ["Sn", "4e", 0, 0.6896, 0.25]], "relaxed_in": "r²SCAN", "starting_structure": "a calculated one from the Alexandria database"}, "values": {"sites": {"Sn": {"isomer_shift_mm_per_s": 1.81, "quadrupole_splitting_mm_per_s": -0.36, "Vzz_1e21_V_per_m2": 4.34, "asymmetry": 0.03, "Vzz_axis": "towards a neighbouring Au"}}}, "ground_state": {"method": "r²SCAN", "program": "dft", "energy_above_hull_meV_per_atom": 30, "magnetic_order": "none"}, "notes_on_the_results": {"notes": ["By Löwdin's projections, Sn's valence shell holds 1.50 s and 3.46 p electrons, of which the p orbital along the axis of Vzz holds 1.11 electrons, and the two across it 1.17 each on average. These counts move charge from anions to cations, so they compare only between sites with like neighbours, and to about 0.03 electron. In our tests an imbalance of under 0.2 electron followed the gradient poorly. In a few test crystals an s electron was worth about +3.6 mm/s of shift, and a p electron −0.4."]}, "run_times": {"this_property": ["r²SCAN single point with electric field gradients, 2 runs (10 atoms): 21 s (810 k-points) and 44 s (1,600 k-points) on 16 vCPUs (Intel Xeon).", "r²SCAN single point (10 atoms, 405 k-points): 30 s on 16 vCPUs (Intel Xeon).", "Together these used 25 vCPU-minutes."]}}